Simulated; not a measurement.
{"formula": "Rb2CuAuBr2Cl4", "space_group": "I4/mmm", "property": "refractive index and optical absorption", "method": {"name": "r²SCAN+rVV10 by independent particles, moved to HSE06's gap, without excitons, local fields, phonons or spin–orbit coupling", "program": "dft"}, "notes": ["If this gap lies between the filled and the empty d levels of Au and Cu, HSE06 may overstate it, since in pyrite it sets such levels over 1 eV farther apart than GW does (Zhang and Jiang, 2021, Front. Chem. 9, 747972). The onsets would then be too high, and the index too low.", "Coordinates of k are in the reciprocal axes of the conventional cell.", "The remaining notes are on the crystal's structure and ground state.", "r²SCAN binds monovalent Cu in halides too weakly against divalent Cu and the metal, by 0.3 to 0.5 eV for each Cu atom in our tests against measurement. So it makes the real CuCl, CuBr and CuI unstable, and halides with less Cu too stable.", "r²SCAN+rVV10 puts Cu's and Ag's filled d levels too high, so such a compound's gap is typically 1 to 2 eV too narrow, and can close."], "caution": "Some of these results are doubtful; see the notes after them.", "values": {"refractive_index_at_long_wavelengths": 3.54, "electronic_permittivity": 13.5, "refractive_index_at_589_nm": 1.41, "refractive_index_at_589_nm_by_polarisation": {"across c": 0.78, "along c": 2.65}, "birefringence_at_long_wavelengths": 2.097, "birefringence_at_589_nm": 1.865, "abbe_number": null, "onset_of_direct_absorption_at_1_per_μm_eV": 0.67, "onset_above_band_gap_eV": 0.1, "onset_of_direct_absorption_at_10_per_μm_eV": 0.74, "direct_absorption_at_589_nm_per_μm": 36, "efficiency_of_an_ideal_solar_cell_0.5_μm_thick_by_direct_absorption_percent": 17.3}, "structure": {"cell": {"a": 7.037, "c": 10.911}, "sites": [["Rb", "4d", 0, 0.5, 0.25], ["Cu", "2a", 0, 0, 0], ["Au", "2b", 0, 0, 0.5], ["Br", "4e", 0, 0, 0.2138], ["Cl", "8h", 0.262, 0.262, 0]], "relaxed_in": "r²SCAN+rVV10", "starting_structure": "a calculated one from the Open Quantum Materials Database"}, "ground_state": {"method": "r²SCAN+rVV10", "program": "dft", "energy_above_hull_meV_per_atom": 30, "magnetic_order": "none"}, "notes_on_the_results": {"notes": ["The shift to HSE06's gap, of 0.43 eV, is probably set by d or f levels. It would then be false for the other transitions, and this spectrum far from the real one.", "Every transition is moved up by 0.43 eV, which makes the least direct gap 0.67 eV, as in HSE06. The band gap in HSE06 is 0.58 eV, and without phonons nothing is absorbed between the two.", "The transition across r²SCAN+rVV10's least direct gap, at a point near k = (0.44, 0, 0), is allowed: its Kane energy 2|p|²/m is 1.71 eV, as a mean over polarisations (2.6 across c and 0.00 along c).", "Some polarisation reaches 1 per μm at 0.67 eV, and at 1.02 eV all of them do, a spread of 0.34 eV. By axis, it is first reached at 0.67 eV across c and 1.02 eV along c.", "Up to 8 eV, the mean ε₂, smoothed by 0.1 eV, has peaks of 17 at 0.9 eV, 16 at 1.5 eV, 1.4 at 3.1 eV and 2.6 at 5.3 eV.", "Light of 589 nm lies above the direct gap, so the index there is the real part of a complex one, which we haven't tested and which can change fast with the wavelength. The mean index doesn't rise from 656 nm to 486, where it is 1.55 and 0.85, so it has no Abbe number.", "The mean indices, the absorption, its onsets and the efficiency are from n and k averaged over the three principal polarisations, whose permittivities are the eigenvalues of the complex tensor. The electronic permittivity is the mean of those eigenvalues in the static limit, and so needn't be the mean index squared. At 589 nm the three polarisations have indices of 0.78, 0.78 and 2.65, and coefficients 4πk/λ of 50, 50 and 8.1 per μm. Where the polarisations differ much, a real film or powder can be far from their mean, depending on its grains' size and orientation. For the first and second polarisations, ε₁ is negative, and a flat face would reflect 63% of the light, so the coefficient says how fast light dies away inside the crystal, and not how much of a beam is absorbed. Strong transitions at lower photon energies push at least one polarisation's ε₁ near or below zero there. Local fields and those transitions' lifetimes would move and weaken that resonance, so the values at this wavelength are only rough.", "Sunlight (AM1.5G) offers 63.5 mA/cm² above the band gap of 0.58 eV, of which a film 500 nm thick on a mirror, with no reflection at its front, absorbs 61.1 by direct transitions. With only the radiative loss of a perfect absorber with that gap, a film's efficiency would be 17.3%. That is as uncertain as the absorption near the edge.", "The shift exceeds the gap that it corrects, so the strength of the absorption near the edge is uncertain. If p, d or f levels of Au form a band edge, spin–orbit coupling mixes them, which can shrink the spread between polarisations.", "Where absorption is strong near so narrow a direct gap, a small error in that gap changes the index greatly, even at long wavelengths. So the index, the permittivity and any birefringence may be far off.", "The onsets share the error of HSE06's gap. In our one test on a compound with trivalent Cu, Ag or Au, the mixed-valent AgO, HSE06's gap was a few tenths of an eV narrower than the measured one. But that measurement is probably of its wider, direct gap, so the test may show no error. HSE06 often overstates other metals' gaps between d levels."], "on_the_method": {"known_error": "In our test on pyrite, in which so large a shift was set by d levels, this method put the edge of absorption over 1 eV too high."}}, "run_times": {"this_property": ["HSE06 single point with band energies, 3 runs (10 atoms, 75 k-points): from 33 s (bands at 12 k-points) to 42 s (bands at 11 k-points) on 16 vCPUs (Intel Xeon), summing to 1.9 min.", "HSE06 single point (10 atoms, 75 k-points): 23 s on 16 vCPUs (Intel Xeon).", "r²SCAN+rVV10 single point with independent-particle optics (10 atoms, 5×5×5 k-mesh, 98 bands, k·p interpolation between the k-points): 67 s on 4 vCPUs (Intel Xeon).", "r²SCAN+rVV10 single point with independent-particle optics (10 atoms, 5×5×5 k-mesh, 1 k-point for the optics, 14 empty bands): 45 s on 4 vCPUs (Intel Xeon).", "Together these used 44 vCPU-minutes."]}}